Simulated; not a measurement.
{"formula": "AuRhSe4", "space_group": "C2/m", "property": "band gap", "method": {"name": "HSE06, without phonons or spin–orbit coupling, but for the values that name the coupling", "program": "dft", "known_error": "In our tests HSE06 closed several narrow gaps, of up to 0.3 eV, and an optical one of 0.75 eV. A zero can also be false where the real crystal has a lower symmetry."}, "notes": ["The calculation keeps the crystal's symmetry, so it could miss a gap that needs orbitals or charges to order, or atoms to pair."], "caution": "The crystal's structure or ground state is in some doubt; see the notes after the results.", "values": {"band_gap_eV": 0.0, "band_gap_with_spin_orbit_eV": 0.0}, "structure": {"cell": {"a": 11.681, "b": 3.732, "c": 6.963, "beta": 122.87}, "sites": [["Au", "2a", 0, 0, 0], ["Rh", "2d", 0, 0.5, 0.5], ["Se", "4i", 0.1129, 0, 0.7854], ["Se", "4i", 0.3384, 0, 0.6195]], "relaxed_in": "r²SCAN", "starting_structure": "a calculated one from the Alexandria database"}, "ground_state": {"method": "r²SCAN", "program": "dft", "energy_above_hull_meV_per_atom": 96, "band_gap_eV": 0.0, "band_gap_with_spin_orbit_eV": 0.0, "magnetic_order": "none"}, "notes_on_the_results": {"notes": ["The valence and conduction bands overlap, by at least 0.06 eV.", "When HSE06 is made self-consistent with spin–orbit coupling, any gap is still under 0.05 eV.", "The remaining notes are on the crystal's structure and ground state.", "The crystal lies 96 meV per atom above another structure of this formula, one built by analogy with a form of AuIrSe₄, in space group P2/m.", "The ground state's bands, in r²SCAN, touch or overlap only slightly, and that functional can close a real gap."]}, "run_times": {"this_property": ["HSE06 single point with band energies (6 atoms, 135 k-points, bands at 12 k-points): 41 s on 16 vCPUs (Intel Xeon).", "HSE06 single point (6 atoms, 135 k-points): 31 s on 16 vCPUs (Intel Xeon).", "HSE06+SOC single point with band energies (6 atoms, 135 k-points, bands at 4 k-points): 5.4 min on 16 vCPUs (Intel Xeon).", "Together these used 1.8 vCPU-hours."]}}